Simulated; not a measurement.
{"property": "adsorption energy", "adsorbate": "SiMe3(NMe2)", "adsorbate_name": "(dimethylamino)trimethylsilane", "adsorbate_formula": "C5H15NSi", "surface": "a free monolayer of WS₂", "series": ["Adsorption of trimethylsilyl compounds, Me3SiX, on a free monolayer of WS₂, changing the group X", "Adsorption of SiMe3(NMe2) on layered materials, changing the material"], "definition": "The energy of the slab with one adsorbate, less those of the relaxed clean slab and the free adsorbate, so that a negative one means binding. It has no zero-point, thermal or spin–orbit term.", "method": "Plane-wave PAW DFT, with a dipole correction and Gaussian smearing of 0.01 eV, extrapolated to none. r²SCAN+rVV10 relaxed the slabs at a cutoff of 570 eV with a shifted 2×2 mesh. rev-vdW-DF2, RPBE-D3, HSE06-D3 and ωB97M-V are self-consistent single points on those structures, at 510 eV (570 for ωB97M-V). D3 is the dftd3 library's, with zero damping for RPBE and Becke–Johnson damping for HSE06. The free adsorbate is in a box, at Γ, relaxed from a conformer that the learned potential OrbMol chose. The DFT code's cutoffs are the middle of a smooth edge, and its single points have its search for lower electronic states. The slab's runs have no spin, and that with the adsorbate was tested for a magnetic state.", "slab": "The sheet has the bulk crystal's lattice, and one atom is held so that it can't drift. Its cell has 32 S and 16 W, and one adsorbate on one side, which is 0.72 per nm².", "search": "The learned potential PET-MAD with D3 and another learned potential proposed poses from 240 starts and 48 further moves. DFT took a few steps in 10 trials, and went on to relax 3. The search was for the whole molecule, and didn't look for its reactions, whose products may lie much lower. Starts were put in contact, so a barrier may lie between the gas and a structure here.", "known_errors": "Against 9 measured energies of hydrocarbons, N₂ and CO on graphite or graphene, r²SCAN+rVV10 passed our check. It missed them by 0.01 eV on average (3% of their mean), and changes between like cases by 0.02 eV (7%). The other methods' errors in the energies were 6% in rev-vdW-DF2 and 6% in RPBE-D3. None of those adsorbates had Si, so this case counts as unchecked. In 76 adsorptions of molecules on silicon and, less often, its oxide and nitride, mostly weak ones, the mean differences from our values corrected to CCSD(T) were 8% (0.05 eV) for r²SCAN+rVV10, 10% for rev-vdW-DF2, 12% for ωB97M-V, 15% for RPBE-D3 and 17% for HSE06-D3. In 70 random cases, two searches that were at least as thorough as this one differed by over 0.05 eV in five (by up to 1.2 eV, or about 50%), and in a sixth only one of them found a minimum with the molecule whole. So a lower structure is missed in a few per cent or more. In 25 cases, 1.3 to 2 times the area moved the energy by 0.02 eV on average (1%), and 0.19 at most. In 27 cases on nine crystalline faces, a slab half as thick again moved it by 0.01 eV on average (1%) and 0.08 at most, but on rutile TiO₂(110) the thickness moved it by up to 0.3 eV (12%).", "adsorption_energy_eV": {"r²SCAN+rVV10": -0.53, "rev-vdW-DF2": -0.53, "RPBE-D3": -0.63, "HSE06-D3": -0.8, "ωB97M-V": -0.66}, "agreement": "The 5 functionals agree on the sign. They span 0.27 eV, or 51% of r²SCAN+rVV10's value.", "log10_of_the_desorption_rate_per_s": {"about": "Only an estimate, which takes the binding energy for the barrier. Its prefactor of 1e16 per second is assumed, and could be off by two or three powers of ten. Each 0.1 eV of error in the energy is about another, and r²SCAN+rVV10 mostly binds too strongly, so the true rate is probably higher, and may lie outside the range. A reaction may come first.", "150 °C": {"r²SCAN+rVV10": 10, "range_over_the_functionals": [6, 10]}, "300 °C": {"r²SCAN+rVV10": 11, "range_over_the_functionals": [9, 11]}}, "in_r²SCAN+rVV10": {"geometry": {"about": "A bond here is a distance within 0.4 Å of the sum of two covalent radii, or 0.3 Å with H.", "binding": "No atom of it is within bonding distance of the surface, and it has no ordinary hydrogen bond.", "pair_that_comes_nearest_to_a_bond_ang": {"adsorbate H to surface S": 2.88}, "height_of_its_lowest_N_over_the_outermost_S_ang": 3.19, "its_most_changed_bonds_free_and_adsorbed_ang": {"Si–N": [[1.735, 1.747]]}, "largest_move_in_the_slab_but_for_H_ang": {"S": 0.01}, "shortest_distance_to_its_periodic_images_ang": 6.99}, "parts_of_the_energy_eV": {"straining_the_slab": 0.0, "straining_the_adsorbate": 0.01, "joining_the_two_in_those_shapes": -0.54}, "rVV10's_term_within_the_whole_eV": -0.42, "bader_charges_e": {"net_on_the_adsorbate's_atoms": 0.01}, "dipole_of_the_free_adsorbate_debye": 0.21, "shift_of_the_vacuum_level_on_adsorption_eV": -0.19, "structure": {"about": "In Å, from the slab's nearest atom, with z along the outward normal.", "cell_ang": [[12.682, 0.0, 0.0], [-6.341, 10.983, 0.0], [0.0, 0.0, 24.0]], "adsorbate": ["Si -3.05 1.79 3.96", "C -3.07 3.58 3.44", "H -3.06 3.68 2.35", "H -3.98 4.06 3.81", "H -2.22 4.14 3.83", "C -4.63 0.94 3.44", "H -5.49 1.53 3.78", "H -4.74 -0.06 3.88", "H -4.70 0.85 2.36", "C -2.91 1.71 5.83", "H -2.89 0.67 6.19", "H -3.75 2.20 6.32", "H -2.00 2.19 6.18", "C -1.63 -0.46 3.33", "N -1.70 0.98 3.19", "C -0.39 1.59 3.34", "H -2.60 -0.92 3.14", "H -1.29 -0.79 4.33", "H -0.92 -0.88 2.60", "H -0.45 2.67 3.16", "H 0.31 1.17 2.62", "H 0.04 1.44 4.34"], "nearest_atoms_of_the_slab": ["S 0.00 0.00 0.00", "S -1.58 2.74 0.01", "S -3.16 0.00 0.01", "S -3.17 5.49 0.01", "S -6.34 0.00 0.01", "S -4.75 2.75 0.01", "S -1.58 -2.75 0.01", "S 1.59 2.75 0.01", "W -3.17 3.66 -1.55", "W -4.75 0.91 -1.55"]}}, "orbital_levels_from_the_vacuum_eV": {"about": "A thin slab's edges differ from a thick crystal's, and may be those of either face. An empty level within 1.2 eV of the vacuum is left out.", "r²SCAN+rVV10": {"clean_slab_over_the_whole_zone": {"highest_filled": -5.95, "lowest_empty": -3.98}, "free_adsorbate": {"highest_filled": -4.97}, "clean_slab_on_the_mesh": {"highest_filled": -6.01, "lowest_empty": -3.9}, "with_the_adsorbate_on_the_mesh": {"highest_filled": -5.14, "lowest_empty": -3.71, "shares_of_those_on_the_adsorbate": [0.97, 0.0]}}, "HSE06": {"clean_slab_over_the_whole_zone": {"highest_filled": -6.12, "lowest_empty": -3.79}, "free_adsorbate": {"highest_filled": -5.67}, "clean_slab_on_the_mesh": {"highest_filled": -6.19, "lowest_empty": -3.69}, "with_the_adsorbate_on_the_mesh": {"highest_filled": -5.79, "lowest_empty": -3.54, "shares_of_those_on_the_adsorbate": [0.97, 0.0]}}}, "runs_below": "They are those on the slab with its adsorbate, and any that ran out of memory. The references' had like inputs, and are left out with their warnings. The first steps were stopped after six on purpose, which the DFT code can call a failure.", "run_times": ["relaxations with a learned potential, and not DFT (70 atoms): 24 s on one shared H100.", "search for poses with the learned potential PET-MAD-S 1.6.0 and D3 (70 atoms): 1,317 s on 16 vCPUs (AMD EPYC).", "r²SCAN+rVV10 first steps from several poses in the DFT code, 3 runs (70 atoms): 312 to 618 s each on 8 vCPUs (AMD EPYC).", "r²SCAN+rVV10 relaxation, 2 runs (70 atoms): 56 to 57 s each on 8 vCPUs (AMD EPYC).", "r²SCAN+rVV10 single point, 2 runs (70 atoms): 247 to 390 s each on 8 vCPUs (AMD EPYC).", "rev-vdW-DF2 and RPBE single points (70 atoms): 89 s on 8 vCPUs (Intel Xeon).", "HSE06 single point (70 atoms): 25 s on one H200.", "ωB97M-V single point (70 atoms): 47 s on one H200."]}